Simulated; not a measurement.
{"formula": "C5H8F4N2O", "space_group": "C2/c", "property": "Bader charges", "method": {"name": "r²SCAN+rVV10, with Bader's analysis of the density", "program": "our DFT code", "known_error": "In our tests on over 100 crystals, our DFT code's and VASP's mean charges of an element differed by 0.01 e in the median, and by about 0.3 e at most, in perchlorates, where our DFT code's match a calculation with all the electrons."}, "notes": ["Sites are numbered by element in the order of the structure's list, and are given only where an element's atoms differ by 0.05 e or more.", "A Bader charge is not an oxidation state: in a salt it's usually smaller, and in an alloy it also counts how the atoms share the space.", "Our own script averages the atoms' charges, and gives any maximum of the density on a bond between two like atoms of a non-metal or metalloid to those atoms.", "The remaining notes are on the crystal's structure and ground state.", "In a crystal of molecules, the gap in r²SCAN+rVV10 was typically 35 to 45% narrower than by G₀W₀ in our tests."], "structure": {"cell": {"a": 9.994, "b": 10.467, "c": 6.734, "beta": 106.48}, "sites": [["C", "4e", 0, 0.1902, 0.25], ["C", "8f", 0.0094, 0.2697, 0.0651], ["C", "8f", 0.1075, 0.081, 0.3132], ["H", "8f", 0.0332, 0.2095, 0.9469], ["H", "8f", 0.0876, 0.3219, 0.5025], ["H", "8f", 0.1607, 0.0755, 0.4787], ["H", "8f", 0.1832, 0.0752, 0.2241], ["O", "4e", 0, 0.9843, 0.25], ["N", "8f", 0.1136, 0.3709, 0.1316], ["F", "8f", 0.1197, 0.4283, 0.945], ["F", "8f", 0.2442, 0.3049, 0.1934]], "relaxed_in": "r²SCAN+rVV10", "starting_structure": "a measured one from the Crystallography Open Database"}, "values": {"mean_charges_e": {"C": 0.31, "H": 0.08, "O": -1.06, "N": 0.18, "F": -0.37}, "charges_of_unlike_sites_e": {"C1": 0.04, "C2": 0.29, "C3": 0.46, "H1": 0.11, "H2": 0.09, "H3": 0.06, "H4": 0.06}, "mean_basin_volumes_Å3": {"C": 7.3, "H": 5.7, "O": 13.7, "N": 9.3, "F": 13.7}}, "ground_state": {"method": "r²SCAN+rVV10", "program": "our DFT code", "energy_above_hull_meV_per_atom": 716, "magnetic_order": "none"}, "notes_on_the_results": {"notes": ["The remaining notes are on the crystal's structure and ground state.", "Its volume ends 7% smaller than in the measured structure from which it began. The calculation leaves out thermal and zero-point expansion."]}, "run_times": {"this_property": ["Our DFT code, r²SCAN+rVV10 single point with Bader charges (40 atoms, 120 k-points): 20 s on 16 vCPUs (AMD EPYC)."]}}